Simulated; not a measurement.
{"formula": "Ba3Ag2In", "space_group": "Cmmm", "property": "plasma frequency and Fermi velocity", "method": {"name": "r²SCAN", "program": "The DFT code and BoltzTraP2 26.3.1", "known_error": "In our tests on 28 metals, its plasma frequencies missed the measured ones by 13% in the median and were mostly too high, most of all in the magnets Fe and FeSn, at 1.7 and 2.6 times the measured."}, "notes": ["BoltzTraP2 interpolated the bands from 432 irreducible k-points. The sums over the Fermi surface are at 300 K, without spin–orbit coupling. The plasma frequency is Drude's, unscreened. All electrons are taken to have one mean free path λ, which isn't calculated. Correlations that make electrons heavier are left out."], "structure": {"cell": {"a": 5.924, "b": 17.716, "c": 4.081}, "sites": [["Ba", "2a", 0, 0, 0], ["Ba", "4i", 0, 0.3299, 0], ["Ag", "4j", 0, 0.161, 0.5], ["In", "2c", 0.5, 0, 0.5]], "relaxed_in": "r²SCAN", "starting_structure": "a calculated one from the Alexandria database"}, "values": {"plasma_frequency_eV": 3.32, "rms_fermi_velocity_1e5_m_per_s": 4.94, "resistivity_times_mean_free_path_1e-16_ohm_m2": 23.1, "lowest_plasma_frequency_eV": 2.66, "highest_plasma_frequency_eV": 3.82, "resistivity_times_mean_free_path_along_best_axis_1e-16_ohm_m2": 18.5, "resistivity_times_mean_free_path_along_worst_axis_1e-16_ohm_m2": 33.5}, "ground_state": {"method": "r²SCAN", "program": "dft", "energy_above_hull_meV_per_atom": 38, "magnetic_order": "none"}, "notes_on_the_results": {"notes": ["The plasma frequency is 3.82 eV along c, 3.37 along a and 2.66 along b, with a root mean square of 3.32. On their own k-mesh, these sums have 0.62 states per eV and atom at the Fermi level.", "The resistivity times λ is 18.5 × 10⁻¹⁶ Ω m² along c, 21.8 along a and 33.5 along b, with a harmonic mean of 23.1."]}, "run_times": {"this_property": ["r²SCAN single point with band energies (6 atoms, 240 k-points, bands at 68 k-points): 14 s on 4 vCPUs (AMD EPYC).", "r²SCAN single point with band energies, 4 runs (6 atoms, 240 k-points): from 10 s (bands at 432 k-points) to 13 s (bands at 320 k-points) on 16 vCPUs (AMD EPYC), summing to 45 s.", "BoltzTraP2, band interpolation and Boltzmann transport, 3 runs (6 atoms): from 3 s (5 bands, 68 irreducible k-points) to 5 s (6 bands, 432 irreducible k-points) on 4 vCPUs (AMD EPYC), summing to 11 s.", "Together these used 14 vCPU-minutes."]}}